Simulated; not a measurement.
{"formula": "Ni5Ga6", "space_group": "Immm", "property": "electric field gradients and quadrupole couplings", "method": {"name": "r²SCAN", "program": "our DFT code", "known_error": "In our tests on 74 crystals, 83 quadrupole couplings of various elements lay typically 10% from the measured ones, and within 25% four times in five, though small ones can be far off."}, "notes": ["The gradients are for atoms at rest. Vzz is the tensor's principal value of largest size. A coupling is the size of eQVzz/h, for the isotope's tabulated quadrupole moment Q (Stone, IAEA, INDC(NDS)-0833, 2021). A site's number counts its element's sites in the structure's order."], "caution": "Some of these results are doubtful; see the notes after them.", "values": {"sites": {"Ni1": {"Vzz_1e21_V_per_m2": 0.87, "asymmetry": 0.83, "isotope": "61Ni", "quadrupole_coupling_size_MHz": 3.41, "highest_NQR_line_MHz": 1.89}, "Ni2": {"Vzz_1e21_V_per_m2": -0.46, "asymmetry": 0.97, "isotope": "61Ni", "quadrupole_coupling_size_MHz": 1.8, "highest_NQR_line_MHz": 1.03}, "Ni3": {"Vzz_1e21_V_per_m2": 0.29, "asymmetry": 0.18, "isotope": "61Ni", "quadrupole_coupling_size_MHz": 1.15, "highest_NQR_line_MHz": 0.579}, "Ga1": {"Vzz_1e21_V_per_m2": 4.61, "asymmetry": 0.55, "Vzz_axis": "along a", "isotope": "69Ga", "quadrupole_coupling_size_MHz": 19.1, "highest_NQR_line_MHz": 10.0}, "Ga2": {"Vzz_1e21_V_per_m2": 4.76, "asymmetry": 0.32, "Vzz_axis": "towards a neighbouring Ni", "isotope": "69Ga", "quadrupole_coupling_size_MHz": 19.7, "highest_NQR_line_MHz": 10.0}}}, "structure": {"cell": {"a": 4.003, "b": 5.833, "c": 11.893}, "sites": [["Ni", "2a", 0, 0, 0], ["Ni", "4i", 0, 0, 0.3257], ["Ni", "4j", 0.5, 0, 0.1661], ["Ga", "4h", 0, 0.2311, 0.5], ["Ga", "8l", 0, 0.2592, 0.1602]], "relaxed_in": "r²SCAN", "starting_structure": "a calculated one from the Alexandria database"}, "ground_state": {"method": "r²SCAN", "program": "our DFT code", "energy_above_hull_meV_per_atom": 43, "magnetic_order": "none"}, "notes_on_the_results": {"notes": ["By Löwdin's projections, Ga1's p orbital along the axis of Vzz holds 0.72 electrons, and the two across it 0.83 each on average; Ga2's p orbital along the axis of Vzz holds 0.72 electrons, and the two across it 0.84 each on average. These counts move charge from anions to cations, so they compare only between sites with like neighbours, and to about 0.03 electron. In our tests an imbalance of under 0.2 electron followed the gradient poorly.", "The gradient at Ni1, Ni2 and Ni3 is less sure than the known error says. In our repeats of gradients over 0.3 × 10²¹ V/m² that passed our other checks, our DFT code's and VASP's sizes differed by over a quarter at 17 of 48 sites of Ni and 12 of 44 of Ir, against 4% of all others.", "At Ni1, Ni2 and Ni3, a coarser mesh of k-points may change the gradient by up to a quarter, or by 0.04 × 10²¹ V/m² where it is small.", "Where the asymmetry is near 1, Vzz's sign and axis say little."]}, "run_times": {"this_property": ["Our DFT code, r²SCAN single point with electric field gradients (11 atoms, 1,536 k-points): 19 s on 16 vCPUs (AMD EPYC).", "Our DFT code, r²SCAN single point with electric field gradients (11 atoms, 648 k-points): 26 s on 4 vCPUs (AMD EPYC).", "Our DFT code, r²SCAN single point (11 atoms, 648 k-points): 43 s on 4 vCPUs (AMD EPYC).", "Together these used 9.7 vCPU-minutes."]}}